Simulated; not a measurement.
{"material": "amorphous Hf₆₇Si₂₆Zr₇ oxide", "nominal_atomic_percent": {"Hf": 22.33, "O": 66.67, "Si": 8.67, "Zr": 2.33}, "how_its_cells_were_made": "The learned potential PET-MAD-S 1.6 cooled 6 melts of about 100 atoms (starting temperature 4200 to 4400 K) at 92 to 98 K/ps, with its pressure corrected to DFT's, to 45% of their starting temperature, and then to 300 K in a few ps. VASP, in r²SCAN+rVV10 without spin, then relaxed each glass's atoms and volume at 0 K. Springs kept the hot anions from pairing. So fast a quench leaves more disorder than a real glass has, and the composition may really crystallise or unmix.", "cell": "Number 4 of 6. One cell's values scatter about the glass's.", "atoms_in_the_cell": {"Hf": 22, "O": 66, "Si": 9, "Zr": 2}, "structure": {"method": "A learned potential's quench, last relaxed in r²SCAN+rVV10 by our DFT code.", "cubic_cell_side_angstrom": 10.909, "positions_angstrom": {"Hf": [[0.46, 2.23, 6.86], [7.48, 7.73, 7.54], [6.47, 0.82, 10.16], [5.34, 7.9, 1.9], [3.38, 1.3, 8.17], [3.14, 6.4, 10.06], [0.31, 4.55, 4.23], [1.81, 9.47, 7.86], [2.95, 5.76, 6.37], [3.38, 9.26, 5.16], [6.8, 6.12, 10.43], [5.36, 4.62, 8.22], [3.87, 2.66, 5.29], [3.84, 0.77, 2.3], [9.17, 8.31, 1.89], [4.69, 9.23, 9.4], [6.63, 10.41, 3.44], [3.39, 4.65, 2.66], [10.59, 7.81, 5.5], [4.09, 3.23, 0.03], [10.19, 7.28, 9.61], [0.6, 5.33, 0.91]], "O": [[4.99, 9.89, 2.29], [1.4, 9.03, 5.97], [3.3, 2.68, 1.93], [4.63, 2.85, 8.97], [0.13, 2.75, 5.0], [7.89, 9.7, 6.84], [8.14, 7.3, 9.47], [7.64, 3.25, 2.87], [7.32, 5.69, 3.3], [5.5, 3.8, 1.43], [2.82, 10.46, 9.61], [8.01, 4.83, 0.76], [0.09, 8.66, 2.54], [7.28, 1.25, 8.04], [0.97, 6.8, 4.13], [3.37, 5.44, 8.32], [4.43, 6.33, 2.56], [9.14, 10.85, 9.13], [5.1, 0.28, 8.73], [0.22, 9.1, 9.1], [4.95, 1.34, 0.39], [8.05, 1.97, 10.63], [6.01, 6.55, 8.45], [2.49, 1.97, 10.07], [3.52, 10.3, 7.03], [4.93, 5.13, 10.26], [1.37, 4.44, 2.56], [4.96, 1.64, 6.54], [9.58, 0.79, 6.67], [6.28, 9.84, 10.54], [7.12, 7.37, 1.14], [4.6, 4.46, 6.37], [6.53, 8.18, 3.64], [3.36, 0.98, 4.22], [2.74, 4.77, 0.48], [7.24, 6.79, 5.81], [8.16, 9.95, 2.36], [1.1, 6.38, 10.03], [1.9, 6.93, 1.62], [9.04, 7.47, 3.93], [2.5, 2.42, 6.72], [9.75, 2.51, 8.36], [10.65, 3.82, 0.03], [4.62, 7.7, 10.86], [5.8, 8.95, 7.78], [9.81, 4.82, 2.76], [1.27, 0.57, 7.83], [5.88, 1.38, 2.89], [3.72, 7.43, 5.76], [9.6, 9.14, 0.07], [0.84, 4.13, 7.29], [9.92, 5.46, 8.6], [2.37, 0.06, 1.22], [2.55, 4.5, 4.73], [2.65, 8.8, 3.38], [0.37, 0.41, 10.57], [3.04, 8.09, 8.8], [7.6, 0.39, 5.02], [9.96, 6.7, 0.65], [9.59, 7.74, 7.27], [9.89, 9.66, 5.05], [4.99, 3.63, 3.83], [5.3, 9.99, 5.06], [10.15, 5.55, 5.76], [1.07, 6.64, 7.04], [7.25, 4.44, 9.16]], "Si": [[6.05, 3.0, 2.73], [10.83, 5.46, 7.27], [1.44, 7.83, 2.86], [8.82, 10.53, 5.78], [10.29, 10.2, 10.02], [7.51, 7.0, 4.24], [8.87, 1.16, 8.12], [8.24, 4.69, 2.39], [1.98, 0.53, 10.67]], "Zr": [[8.94, 3.61, 10.04], [5.99, 10.79, 6.8]]}}, "density": {"method": "The volume that VASP's r²SCAN+rVV10 gave after the learned potential's quench.", "known_error": "It was 4% from the measured density (root mean square) in 45 oxide glasses and dense films.", "g_per_cm3": 6.93}, "thermal_conductivity": {"method": "Calculated by the harmonic theory of Allen and Feldman, in r²SCAN+rVV10 without spin, by our plane-wave PAW DFT code. That relaxed the cell's atoms again at its volume, to 0.003 eV/Å, and found its force constants by perturbation theory, at 500 eV and Γ. They were interpolated to 4×4×4 wavevectors, with the long-ranged forces of the Born charges. A mode's diffusivity sums its couplings to the others by the heat flux, and we gave that sum's delta function a Gaussian's standard deviation of 1.2 meV, which is four spacings of the lower half of the modes. The modes have Bose–Einstein statistics, and the structure is frozen at every temperature. Anharmonicity, the long free paths of sound waves, any electrons' heat and a film's interfaces are left out.", "known_error": "It usually reads low, and it failed its check on films. For about 55 bulk oxide glasses at room temperature, it gave a median 0.8 of the measured value, and 0.65 to 1.1 for eight in ten. About a quarter of those were measured as diffusivities, which we multiplied by our own heat capacities. For 19 oxide and nitride films the median was 0.8 too, but that range was 0.5 to 1.6, and it predicted the changes between one laboratory's films no better than assuming none. In–Zn and In–Ga–Zn oxides read 0.45 to 0.75, and no oxide of Hf or Zr could be checked. Other temperatures are nearly unchecked, and the cold values can be much lower still, as Si₃N₄'s was at 100 K.", "at_300_k_w_per_m_k": 0.657, "along_x_y_and_z_at_300_k_w_per_m_k": [0.657, 0.663, 0.649], "by_temperature_w_per_m_k": {"100 K": 0.326, "150 K": 0.446, "200 K": 0.538, "250 K": 0.606, "300 K": 0.657, "400 K": 0.722, "500 K": 0.76, "600 K": 0.783}}, "dielectric_response": {"method": "Perturbation theory in r²SCAN+rVV10 by our DFT code, on a shifted 2×2×2 mesh, with the ions' part from the harmonic modes at Γ. One soft mode can dominate that part in a cell.", "known_error": "These weren't themselves checked against measurements. In 356 oxide cells both constants were a median 2% above those of a method in VASP, whose static constant erred by about 25% against measured oxides. That one was 1.6 to 1.8 times too high for five of nine films with much La or Zr, and only 0.4 to 0.6 of the four highest measured constants, those of Nb₂O₅, SrTa₂O₆, LaLuO₃ and a bismuth borate.", "electronic_dielectric_constant": 3.62, "static_dielectric_constant": 13.8, "mean_born_charges_e": {"Hf": 4.82, "O": -2.23, "Si": 3.46, "Zr": 4.93}}, "run_times": ["r²SCAN+rVV10 relaxation, perturbation theory with a field and Allen–Feldman sums in our DFT code (99 atoms): 662 s on 16 vCPUs (AMD EPYC)."]}